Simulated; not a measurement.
{"formula": "Sc5BeAl4", "space_group": "P4/mmm", "property": "Bader charges", "method": {"name": "r²SCAN, with Bader's analysis of the density", "program": "our DFT code", "known_error": "In our tests on over 100 crystals, our DFT code's and VASP's mean charges of an element differed by 0.01 e in the median, and by about 0.3 e at most, in perchlorates, where our DFT code's match a calculation with all the electrons."}, "notes": ["A Bader charge is not an oxidation state: in a salt it's usually smaller, and in an alloy it also counts how the atoms share the space.", "Our own script averages the atoms' charges, and gives any maximum of the density on a bond between two like atoms of a non-metal or metalloid to those atoms.", "Electrons between the atoms, as in an electride, count as an atom's unless the density has a maximum there."], "values": {"mean_charges_e": {"Sc": 1.29, "Be": -1.24, "Al": -1.31}, "mean_basin_volumes_Å3": {"Sc": 12.6, "Be": 18.9, "Al": 26.0}}, "structure": {"cell": {"a": 3.227, "c": 17.813}, "sites": [["Sc", "1a", 0, 0, 0], ["Sc", "2g", 0, 0, 0.2083], ["Sc", "2g", 0, 0, 0.4145], ["Be", "1d", 0.5, 0.5, 0.5], ["Al", "2h", 0.5, 0.5, 0.1043], ["Al", "2h", 0.5, 0.5, 0.3122]], "relaxed_in": "r²SCAN", "starting_structure": "a calculated one from the Alexandria database"}, "ground_state": {"method": "r²SCAN", "program": "our DFT code", "energy_above_hull_meV_per_atom": 24, "magnetic_order": "none"}, "run_times": {"this_property": ["Our DFT code, r²SCAN single point with Bader charges (10 atoms, 484 k-points): 22 s on 4 vCPUs (Intel Xeon)."]}}